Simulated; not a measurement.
{"material": "Pd(111) on YPO₄(100) (zircon structure)", "family": "metal films on oxides and halides", "design": {"metal": "Pd(111)", "substrate": "YPO4(100)"}, "interface": "Pd(111) on YPO₄(100) (zircon structure)", "metal_structure": "fcc", "model": "A clean film on a clean face, at 0 K. It is strained to a common cell with at least six of its atoms to a layer, and never to a smaller one or a multiple of that, even where the two lattices match, so it usually meets the face at many different sites. The work of adhesion is the work to part them, or twice the metal's surface energy if that is less. The contact angle follows from it by the Young–Dupré equation.", "method": "r²SCAN+rVV10 with PAW at 450 eV, in the DFT code. The learned potential PET-MAD searched for the face's reconstruction and the film's placing, and DFT relaxed the lowest that it found, with the ceramic's lower half held and the film's outer layers rigid. There is no dipole correction. Each material's crystal and surface energy, and an insulator's band edges, were calculated once beforehand, and aren't among this design's timed runs.", "check_against_measurements": {"summary": "The work of adhesion was compared with published wetting, mostly read at second hand (Harding 1970, Ogino 1973, Li 1992, Gladkikh 2015, and others). Nearly all is of liquid drops, whose works were divided by 0.78, the median ratio of the liquids' measured tensions to the calculated surface energies. On 46 pairs, changes were 0.73 J/m² off, against 0.84 for predicting none, but changes of substrate alone were no better than predicting none, and Fe, Co and Ni on silica came out about 1 J/m² too low. So the least change is supported only for a change of metal. A single contact angle, fitted to all pairs, does better, at 0.60. Pairs that reacted in the laboratory were left out, though some are allowed here, such as Ti on MgO. The angle was not scored, and the height and the barrier are unchecked. Three pairs that were found later, on Y₂O₃ and BaTiO₃, were missed by 0.4 to 0.6 J/m², and leave those figures nearly as they are. Only 16 of the listed crystals were compared, so the rest are unchecked, as are films of Sb, Bi and compounds.", "properties": {"work of adhesion": {"bar": "missed, with an error in a change of 0.73 J/m² where at most 0.45 was allowed, and 73% of signs right where 80% were needed", "least_change_taken_as_resolved": "0.8 J/m²"}}, "failed": {"a work of adhesion's change between two substrates": "an error in a change of 0.68 J/m², against a bar of 0.45 and 0.60 for predicting no change"}}, "known_limit": "The work to part is the strained film's, while the metal's surface energy is the unstrained one. The contact angle, the cap on the work of adhesion and any interface energy therefore mix the two, and may be biased where the strain changes the film's area by over 5%, as it does in this cell. The size of that bias wasn't calculated.", "work_of_adhesion_J_per_m2": 0.84, "work_to_part_J_per_m2": 0.84, "work_to_part_before_sides_relax_J_per_m2": 0.97, "work_to_part_by_PET_MAD_J_per_m2": 0.51, "given_back_as_sides_relax_J_per_m2": {"film": 0.02, "ceramic": 0.12}, "contact_angle_degrees": 124, "metal_surface_energy_J_per_m2": 1.89, "ceramic_surface_energy_mean_of_both_faces_J_per_m2": 0.93, "first_layer_above_highest_ceramic_atom_angstrom": 2.11, "first_layer_to_nearest_ceramic_atom": {"Pd–O": {"least_angstrom": 2.21, "mean_angstrom": 2.88, "film_atoms": 14, "film_atoms_near_the_least": 4, "near_means_within_angstrom": 0.35}, "Pd–P": {"least_angstrom": 3.36, "mean_angstrom": 3.77, "film_atoms": 14, "film_atoms_near_the_least": 8, "near_means_within_angstrom": 0.35}, "Pd–Y": {"least_angstrom": 3.22, "mean_angstrom": 3.71, "film_atoms": 14, "film_atoms_near_the_least": 4, "near_means_within_angstrom": 0.35}}, "in_the_top_angstrom_of_a_cell_of_the_bare_face": "2 O", "area_angstrom2": 82.8, "film_principal_strains": [-0.0454, -0.0555], "angle_as_laid_between_film_shortest_in_plane_bond_and_face_shortest_repeat_degrees": 10.8, "k_mesh": [4, 2, 1], "electron_barrier_with_HSE06_edges_eV": 4.27, "ceramic_HSE06_gap_on_its_mesh_eV": 7.91, "barrier_range_over_the_middle_atoms_eV": 0.11, "barrier_definition": "The bulk's HSE06 conduction edge, lined up on the electrostatic potential at the slab's middle atoms, less the slab's r²SCAN+rVV10 Fermi level. The range is the span of those atoms' line-ups. That span is between single sites of a thin, relaxed slab, and isn't the mean's error. In 173 test designs the innermost atoms alone moved the mean by at most about 0.25 eV.", "bulk_HSE06_and_r2SCAN_edges_seconds_on_16_CPUs": 46, "crystals": ["YPO₄ is indexed in I41/amd, with a = 6.876 Å, c = 6.019 Å, as DFT relaxed it. It started from the Crystallography Open Database's entry 1530427, which PET-MAD relaxed first."], "structure_relaxed_by_PET_MAD": {"cell_angstrom": [[0.0, 6.876, 0.0], [-12.038, 0.0, 0.0], [0.0, 0.0, 29.377]], "elements": ["O", "O", "O", "O", "P", "P", "O", "O", "O", "O", "O", "O", "Y", "Y", "Y", "Y", "P", "P", "O", "O", "O", "O", "O", "O", "O", "O", "O", "O", "P", "P", "O", "O", "O", "O", "O", "O", "Y", "Y", "Y", "Y", "P", "P", "O", "O", "O", "O", "O", "O", "O", "O", "O", "O", "P", "P", "O", "O", "O", "O", "O", "O", "Y", "Y", "Y", "Y", "P", "P", "O", "O", "O", "O", "O", "O", "Pd", "Pd", "Pd", "Pd", "Pd", "Pd", "Pd", "Pd", "Pd", "Pd", "Pd", "Pd", "Pd", "Pd", "Pd", "Pd", "Pd", "Pd", "Pd", "Pd", "Pd", "Pd", "Pd", "Pd", "Pd", "Pd", "Pd", "Pd", "Pd", "Pd", "Pd", "Pd", "Pd", "Pd", "Pd", "Pd", "Pd", "Pd", "Pd", "Pd", "Pd", "Pd", "Pd", "Pd", "Pd", "Pd", "Pd", "Pd", "Pd", "Pd", "Pd", "Pd", "Pd", "Pd", "Pd", "Pd"], "positions_angstrom": [[-2.498, 3.437, 5.5], [-8.517, 3.437, 5.5], [-2.018, 6.876, 5.5], [-8.037, 6.876, 5.5], [-1.488, 3.439, 6.621], [-7.507, 3.439, 6.621], [-4.031, 1.187, 6.608], [-10.05, 1.187, 6.608], [-0.482, 2.251, 6.607], [-6.501, 2.251, 6.607], [-0.484, 4.627, 6.606], [-6.502, 4.627, 6.606], [-4.421, 3.438, 6.745], [-10.44, 3.438, 6.745], [-6.113, 0.0, 6.743], [-0.094, 0.0, 6.743], [-3.027, 6.876, 6.622], [-9.046, 6.876, 6.622], [-4.032, 5.688, 6.609], [-10.051, 5.688, 6.609], [-2.133, 0.0, 7.91], [-8.152, 0.0, 7.91], [-2.38, 3.438, 7.911], [-8.399, 3.438, 7.911], [-5.48, 6.876, 8.936], [-11.499, 6.876, 8.936], [-5.053, 3.439, 8.935], [-11.072, 3.439, 8.935], [-4.514, 0.0, 10.14], [-10.533, 0.0, 10.14], [-0.959, 4.644, 10.14], [-6.978, 4.644, 10.14], [-3.556, 5.671, 10.14], [-9.574, 5.671, 10.14], [-3.556, 1.206, 10.14], [-9.574, 1.206, 10.14], [-1.505, 0.0, 10.14], [-7.524, 0.0, 10.14], [-3.009, 3.438, 10.14], [-9.028, 3.438, 10.14], [-6.019, 3.438, 10.14], [0.0, 3.438, 10.14], [-0.959, 2.233, 10.14], [-6.978, 2.233, 10.14], [-5.063, 3.442, 11.361], [-11.078, 3.435, 11.356], [-5.475, 6.881, 11.356], [-11.489, 6.874, 11.361], [-2.435, 3.414, 12.376], [-8.439, 3.449, 12.37], [-2.081, 6.908, 12.377], [-8.115, 6.87, 12.374], [-1.471, 3.454, 13.58], [-7.5, 3.429, 13.594], [-4.009, 1.2, 13.63], [-10.038, 1.206, 13.602], [-0.509, 2.246, 13.634], [-6.516, 2.24, 13.604], [-0.494, 4.646, 13.549], [-6.536, 4.634, 13.646], [-4.472, 3.442, 13.61], [-10.492, 3.448, 13.588], [-6.065, 6.875, 13.589], [-0.046, 6.882, 13.61], [-3.048, 6.87, 13.579], [-9.055, 6.893, 13.6], [-4.024, 5.677, 13.546], [-10.02, 5.688, 13.65], [-2.089, -0.058, 14.766], [-8.059, 0.051, 14.755], [-2.429, 3.509, 14.767], [-8.498, 3.398, 14.749], [-3.592, 1.992, 16.942], [-2.727, 6.422, 16.899], [-1.854, 3.957, 16.916], [-6.139, 2.487, 16.834], [-5.303, 0.031, 16.778], [-4.453, 4.45, 16.835], [-8.735, 2.984, 16.918], [-7.879, 0.52, 16.93], [-7.002, 4.942, 16.934], [-11.312, 3.468, 16.777], [-10.47, 1.011, 16.835], [-9.611, 5.431, 16.941], [-13.021, 1.505, 16.938], [-12.155, 5.922, 16.841], [-3.274, 3.484, 19.288], [-2.405, 1.025, 19.304], [-1.546, 5.44, 19.25], [-5.842, 3.97, 19.262], [-4.993, 1.512, 19.252], [-4.12, 5.942, 19.219], [-8.425, 4.466, 19.303], [-7.566, 2.003, 19.249], [-6.697, 6.428, 19.268], [-11.011, 4.949, 19.257], [-10.145, 2.502, 19.224], [-9.292, 0.046, 19.287], [-12.721, 2.99, 19.264], [-11.861, 0.531, 19.264], [-2.97, 4.971, 21.63], [-2.11, 2.515, 21.63], [-1.25, 0.059, 21.63], [-5.549, 5.462, 21.63], [-4.69, 3.006, 21.63], [-3.83, 0.551, 21.63], [-8.129, 5.953, 21.63], [-7.269, 3.498, 21.63], [-6.409, 1.042, 21.63], [-10.708, 6.445, 21.63], [-9.848, 3.989, 21.63], [-8.989, 1.533, 21.63], [-12.428, 4.48, 21.63], [-11.568, 2.024, 21.63], [-3.543, 2.024, 23.877], [-2.683, 6.445, 23.877], [-1.823, 3.989, 23.877], [-6.122, 2.515, 23.877], [-5.263, 0.059, 23.877], [-4.403, 4.48, 23.877], [-8.702, 3.006, 23.877], [-7.842, 0.55, 23.877], [-6.982, 4.971, 23.877], [-11.282, 3.498, 23.877], [-10.422, 1.042, 23.877], [-9.562, 5.462, 23.877], [-13.001, 1.533, 23.877], [-12.141, 5.953, 23.877]]}, "structure_relaxed_by_DFT": {"cell_angstrom": [[0.0, 6.876, 0.0], [-12.038, 0.0, 0.0], [0.0, 0.0, 29.377]], "elements": ["O", "O", "O", "O", "P", "P", "O", "O", "O", "O", "O", "O", "Y", "Y", "Y", "Y", "P", "P", "O", "O", "O", "O", "O", "O", "O", "O", "O", "O", "P", "P", "O", "O", "O", "O", "O", "O", "Y", "Y", "Y", "Y", "P", "P", "O", "O", "O", "O", "O", "O", "O", "O", "O", "O", "P", "P", "O", "O", "O", "O", "O", "O", "Y", "Y", "Y", "Y", "P", "P", "O", "O", "O", "O", "O", "O", "Pd", "Pd", "Pd", "Pd", "Pd", "Pd", "Pd", "Pd", "Pd", "Pd", "Pd", "Pd", "Pd", "Pd", "Pd", "Pd", "Pd", "Pd", "Pd", "Pd", "Pd", "Pd", "Pd", "Pd", "Pd", "Pd", "Pd", "Pd", "Pd", "Pd", "Pd", "Pd", "Pd", "Pd", "Pd", "Pd", "Pd", "Pd", "Pd", "Pd", "Pd", "Pd", "Pd", "Pd", "Pd", "Pd", "Pd", "Pd", "Pd", "Pd", "Pd", "Pd", "Pd", "Pd", "Pd", "Pd"], "positions_angstrom": [[-2.498, 3.437, 5.5], [-8.517, 3.437, 5.5], [-2.018, 6.876, 5.5], [-8.037, 6.876, 5.5], [-1.488, 3.439, 6.621], [-7.507, 3.439, 6.621], [-4.031, 1.187, 6.608], [-10.05, 1.187, 6.608], [-0.482, 2.251, 6.607], [-6.501, 2.251, 6.607], [-0.484, 4.627, 6.606], [-6.502, 4.627, 6.606], [-4.421, 3.438, 6.745], [-10.44, 3.438, 6.745], [-6.113, 0.0, 6.743], [-0.094, 0.0, 6.743], [-3.027, 6.876, 6.622], [-9.046, 6.876, 6.622], [-4.032, 5.688, 6.609], [-10.051, 5.688, 6.609], [-2.133, 0.0, 7.91], [-8.152, 0.0, 7.91], [-2.38, 3.438, 7.911], [-8.399, 3.438, 7.911], [-5.48, 6.876, 8.936], [-11.499, 6.876, 8.936], [-5.053, 3.439, 8.935], [-11.072, 3.439, 8.935], [-4.514, 0.0, 10.14], [-10.533, 0.0, 10.14], [-0.959, 4.644, 10.14], [-6.978, 4.644, 10.14], [-3.556, 5.671, 10.14], [-9.574, 5.671, 10.14], [-3.556, 1.206, 10.14], [-9.574, 1.206, 10.14], [-1.505, 0.0, 10.14], [-7.524, 0.0, 10.14], [-3.009, 3.438, 10.14], [-9.028, 3.438, 10.14], [-6.019, 3.438, 10.14], [0.0, 3.438, 10.14], [-0.959, 2.233, 10.14], [-6.978, 2.233, 10.14], [-5.058, 3.442, 11.352], [-11.072, 3.434, 11.347], [-5.479, 6.881, 11.347], [-11.493, 6.874, 11.352], [-2.441, 3.424, 12.348], [-8.443, 3.45, 12.348], [-2.074, 6.899, 12.347], [-8.11, 6.873, 12.349], [-1.466, 3.453, 13.543], [-7.496, 3.432, 13.566], [-4.006, 1.206, 13.578], [-10.041, 1.206, 13.57], [-0.511, 2.243, 13.583], [-6.513, 2.244, 13.572], [-0.491, 4.646, 13.514], [-6.535, 4.638, 13.614], [-4.465, 3.447, 13.607], [-10.491, 3.445, 13.592], [-6.063, 6.88, 13.593], [-0.05, 6.878, 13.606], [-3.05, 6.873, 13.541], [-9.058, 6.894, 13.567], [-4.024, 5.679, 13.515], [-10.018, 5.687, 13.616], [-2.088, -0.05, 14.73], [-8.06, 0.052, 14.724], [-2.428, 3.503, 14.73], [-8.495, 3.401, 14.722], [-3.569, 1.975, 16.91], [-2.702, 6.412, 16.847], [-1.84, 3.94, 16.857], [-6.127, 2.476, 16.821], [-5.283, 0.019, 16.719], [-4.427, 4.435, 16.815], [-8.716, 2.976, 16.875], [-7.861, 0.499, 16.882], [-6.982, 4.93, 16.898], [-11.297, 3.458, 16.722], [-10.444, 0.997, 16.823], [-9.591, 5.417, 16.911], [-13.001, 1.496, 16.897], [-12.145, 5.914, 16.812], [-3.26, 3.482, 19.238], [-2.395, 1.024, 19.248], [-1.538, 5.44, 19.19], [-5.831, 3.965, 19.221], [-4.982, 1.507, 19.207], [-4.112, 5.938, 19.163], [-8.413, 4.463, 19.251], [-7.557, 2.002, 19.196], [-6.69, 6.427, 19.214], [-11.0, 4.945, 19.21], [-10.136, 2.5, 19.175], [-9.279, 0.044, 19.239], [-12.712, 2.99, 19.206], [-11.851, 0.527, 19.219], [-2.979, 4.972, 21.58], [-2.12, 2.516, 21.58], [-1.26, 0.06, 21.58], [-5.559, 5.463, 21.58], [-4.699, 3.007, 21.58], [-3.839, 0.551, 21.58], [-8.138, 5.954, 21.58], [-7.278, 3.498, 21.58], [-6.419, 1.042, 21.58], [-10.718, 6.445, 21.58], [-9.858, 3.989, 21.58], [-8.998, 1.534, 21.58], [-12.438, 4.481, 21.58], [-11.578, 2.025, 21.58], [-3.552, 2.025, 23.827], [-2.693, 6.445, 23.827], [-1.833, 3.989, 23.827], [-6.132, 2.516, 23.827], [-5.272, 0.06, 23.827], [-4.412, 4.481, 23.827], [-8.712, 3.007, 23.827], [-7.852, 0.551, 23.827], [-6.992, 4.972, 23.827], [-11.291, 3.498, 23.827], [-10.431, 1.042, 23.827], [-9.571, 5.463, 23.827], [-13.011, 1.534, 23.827], [-12.151, 5.954, 23.827]]}, "run_times": ["search of a film's placings with PET-MAD (128 atoms): 105 s on 16 vCPUs (AMD EPYC).", "r²SCAN+rVV10 relaxation of a slab, 5 runs (56 to 128 atoms): 51 to 697 s each on 16 vCPUs (AMD EPYC, Intel Xeon).", "r²SCAN+rVV10 levels of a slab (128 atoms): 108 s on 16 vCPUs (AMD EPYC)."]}